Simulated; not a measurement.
{"formula": "Na2LiAsBr6", "space_group": "R3", "property": "spin–orbit splittings at the band edges", "method": {"name": "r²SCAN with spin–orbit coupling", "program": "dft", "known_error": "In our tests on 11 semiconductors with no atom heavier than tellurium, r²SCAN's split-off energies were typically 5% under the measured ones (in Carrier and Wei, arXiv:cond-mat/0403409), while its gaps are usually too narrow, and its spin splittings have had only one test against measurement (Sakano et al., arXiv:1205.3005)."}, "notes": ["The bands, and so the gap, were made self-consistent with spin–orbit coupling, with no atom moved.", "Coordinates of k are in the reciprocal axes of the conventional cell.", "The remaining notes are on the crystal's structure and ground state.", "The gap of a halide in r²SCAN+rVV10 is typically 25 to 35% too narrow, by our tests."], "values": {"r²SCAN_gap_without_the_coupling_eV": 3.46, "r²SCAN_gap_with_the_coupling_eV": 3.35, "valence_top_at": "near k = (0.01, 0.28, 1.09)", "conduction_bottom_at": "near k = (0, 0, 0.25)", "valence_spin_splitting_meV": 20, "conduction_spin_splitting_meV": 22, "conduction_spin_splitting_coefficient_α_eV_Å": 0.16}, "structure": {"cell": {"a": 6.879, "c": 20.487}, "sites": [["Na", "3a", 0, 0, 0], ["Na", "3a", 0, 0, 0.4991], ["Li", "3a", 0, 0, 0.1702], ["As", "3a", 0, 0, 0.8259], ["Br", "9b", 0.0108, 0.3521, 0.4201], ["Br", "9b", 0.0107, 0.6476, 0.5713]], "relaxed_in": "r²SCAN+rVV10", "starting_structure": "a calculated one from the Alexandria database"}, "ground_state": {"method": "r²SCAN+rVV10", "program": "dft", "energy_above_hull_meV_per_atom": 37, "magnetic_order": "none"}, "notes_on_the_results": {"notes": ["Without the coupling, neither edge is a threefold level that lies clear of the other bands, so no split-off energy is given.", "Spins at the valence edge: the band's two branches lie 20 meV apart. The edge is a valley away from the k-points at which time reversal makes them meet, so it has no linear coefficient. Of such points the band comes nearest to the edge at the zone-boundary point k = (0, 0.5, 1), 31 meV lower, near which its branches part by 2αk, with α of 0.13 eV Å along [2 −1 0], 0.08 roughly along [3 3 1], and next to nothing at right angles to both.", "Spins at the conduction edge: the band's two branches lie 22 meV apart. The edge lies 0.077 Å⁻¹ from Γ, where time reversal makes them meet, and 6.7 meV lower than the band there. Near Γ they part by 2αk, with a linear coefficient α of 0.16 eV Å along [0 0 1] and 0.09 across it. The spins point towards the point or away from it, in a radial pattern. Their component along any one axis makes up at most 42% of their squared length, with each direction of k weighted by its splitting squared. Rashba's pattern makes up 12% of the spins' squared length, with the same weights."]}, "run_times": {"this_property": ["r²SCAN single point, 2 runs (10 atoms): 9 s (50 k-points) and 25 s (196 k-points) on 4 vCPUs (Intel Xeon).", "r²SCAN single point with band energies, 2 runs (10 atoms, 50 k-points, bands at 38 k-points): 17 s each on 4 vCPUs (Intel Xeon).", "r²SCAN single point with band energies (10 atoms, 50 k-points, bands at 80 k-points): 18 s on 16 vCPUs (Intel Xeon).", "r²SCAN+SOC single point with band energies (10 atoms, 50 k-points, with a search for the band edges over many further k-points): 45 s on 16 vCPUs (Intel Xeon).", "Together these used 21 vCPU-minutes."]}}